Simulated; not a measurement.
{"film": "amorphous InGaZnO₄ of low density (4.75 g/cm³)", "defect": "an oxygen vacancy", "method": "Plane-wave PAW DFT in VASP 6.6.1, with the potentials In_d, Ga_d_GW, Zn, O and H, at 450 eV, in a periodic amorphous cell of about 72 metal atoms, made self-consistent at the one k-point (¼, ¼, ¼). Each run begins with a rough one in PBEsol, which in a charged cell gives a BRMIX warning, as it starts from neutral atoms. Every run is a single point at a structure that r²SCAN relaxed in our DFT code, in a cell that a learned potential had quenched. A defect's structure is a minimum from a search about one site. It needn't be the lowest there, nor its charge the stable one. The cell has one defect for about 100 O, and a uniform background cancels any charge. Its O are matched to the perfect film's by the least movement, which also names any vacant site, and a distance from the defect is from the nearest of that site and its H. r²SCAN and LAK are meta-GGAs, and HSE06 is a screened hybrid. A quadrupole coupling, as NMR sees it, is C_Q = eQV_zz/h, where V_zz is the largest principal value in size of the electric field gradient at the nucleus, with the atoms at rest and no spin. η is that tensor's asymmetry, from 0 to 1, and near 1 the sign of C_Q means little. Q is 2.85783 for ²H, −25.58 for ¹⁷O, 772 for ¹¹⁵In, 107 for ⁷¹Ga and 122 for ⁶⁷Zn, in mb (Pyykkö, Mol. Phys. 116, 1328, 2018), the last good to 8%. The cores are frozen, so their polarisation is left out. The atoms described are any H, any hydroxyl's O, the nearest metal to any H on metal and, where electrons are trapped, the nearby metal or pair of metals whose spheres gain most s electrons in r²SCAN. Beside an H, those must also match the metals that hold the electrons in our DFT code. If that leaves no O or no metal, the most changed one is added, which is that within 4 Å whose 1s level the defect moves most, up or down. In, Ga and Zn count as bonded to O within 2.65, 2.35 and 2.5 Å, and to H within 2.45, 2.2 and 2.25, and H to O within 1.3.", "film's_making": "The film is modelled by 8 cubic, periodic and stoichiometric cells of 168 atoms, with no surface and no hydrogen of their own. A learned potential cooled each from a melt, at 10 K/ps from 1,900 to 700 K, in a swollen box that it then released, which left it less dense, with wider voids. r²SCAN relaxed the cells to zero pressure, though a cube keeps a shear stress of about 1 GPa, and aged them: it put a vacancy (neutral, and +2) or a proton at each O, or a hydride beside each metal atom, relaxed, undid that and relaxed again, and kept any form that was over 0.04 eV lower with no O–O or metal–metal bond. A wider search can still find lower ones. A sputtered or ALD film isn't made so, and its structure may differ.", "known_errors": "Against PySCF's r²SCAN with all electrons in 11 small molecules, the gradients at In, Ga and Zn were on average 10 to 12% too small with the usual potentials, and 2 to 4% with semicore ones, which free the next s and p shells. With either they were about 4% too small at O, and 3% too large at H. In four cells of amorphous InGaZnO₄, semicore potentials raised In's by 10%, Ga's by 9% and Zn's by 4%. No value here is corrected for that. In five defects' cells with the usual potentials, a cutoff of 600 eV or four k-points moved an element's in r²SCAN by under 1% on average. No larger cell was tried, and no second code has repeated a film.", "lab_check": "Against seven measured couplings of Zn, Ga and O in crystalline oxides and hydroxides, r²SCAN's median miss was 20%, which misses our bar of 15%, LAK's 20% and HSE06's 18%. r²SCAN's were 20 to 26% too small at three Ga, 43% at the one Zn, and up to 17% too large at three O. With semicore potentials, which we tried afterwards, its median miss was 18%. We found none at In or H, or in a film.", "series": "Quadrupole couplings: oxygen vacancies in amorphous InGaZnO₄ of low density (4.75 g/cm³)", "cell": {"name": "cell 5, site 150", "atoms_with_no_defect": "In24 Ga24 Zn24 O96", "side_Å": 13.77, "film's_density_g/cm³": 4.75}, "charge": "0", "metals_about_the_vacant_site_in_the_perfect_film": "In2Ga", "atoms_within_4_Å_of_the_defect_or_described_below,_by_their_numbers_in_this_cell,_xyz_in_Å": "the vacant site: 0.00 0.00 0.00; Ga 28: -0.51 0.70 -1.10; In 23: -0.46 -1.49 0.77; In 17: 2.17 -0.43 -0.61; O 133: 0.85 -0.13 -2.36; O 146: 1.71 -1.74 0.96; O 135: 0.26 2.41 -1.25; O 86: -1.12 -0.52 2.53; O 164: -1.13 2.37 1.26; O 78: -2.22 0.89 -1.79; O 157: 2.94 1.35 -0.16; O 132: -1.59 -2.83 -0.48; Ga 34: -1.54 1.23 2.70; Zn 62: 2.11 2.84 -1.26; O 80: -0.25 -3.07 2.35; Ga 27: 2.81 2.28 1.39; O 95: 2.92 -2.00 -1.67; Ga 44: -0.04 3.86 0.92", "nuclei": [{"nucleus": "¹⁷O of atom 133", "is": "the most changed O within 4 Å", "neighbours_(and_how_many_O_each_metal_has)": "Zn at 2.01 Å (4 O), Ga at 2.02 Å (3 O), In at 2.21 Å (5 O), In at 2.21 Å (4 O)", "from_the_defect_Å": 2.51, "in_the_perfect_film": "Ga at 1.90 Å (4 O), Zn at 1.97 Å (4 O), In at 2.16 Å (5 O), In at 2.42 Å (5 O)", "moved_from_there_Å": 0.22, "in_the_perfect_film_in_r²SCAN": {"C_Q_MHz": -3.11, "η": 0.81}, "C_Q_MHz": {"r²SCAN": 2.72, "LAK": 2.46, "HSE06": 2.87}, "η": {"r²SCAN": 0.71, "LAK": 0.68, "HSE06": 0.66}}, {"nucleus": "⁷¹Ga of atom 28", "is": "a metal with a share of the trapped electrons", "neighbours": "O at 1.85, 1.88 and 2.02 Å; nearest metal In at 2.88 Å", "from_the_defect_Å": 1.4, "in_the_perfect_film": "O at 1.81, 1.82, 1.83 and 1.90 Å; nearest metal In at 3.00 Å", "moved_from_there_Å": 0.46, "s_electrons_gained_in_r²SCAN": 0.08, "in_the_perfect_film_in_r²SCAN": {"C_Q_MHz": 18.8, "η": 0.33}, "C_Q_MHz": {"r²SCAN": 25.3, "LAK": 26.0, "HSE06": 26.2}, "η": {"r²SCAN": 0.34, "LAK": 0.4, "HSE06": 0.35}}, {"nucleus": "¹¹⁵In of atom 23", "is": "a metal with a share of the trapped electrons", "neighbours": "O at 2.11, 2.15, 2.20 and 2.24 Å; nearest metal Ga at 2.88 Å", "from_the_defect_Å": 1.74, "in_the_perfect_film": "O at 2.06, 2.11, 2.11, 2.11 and 2.20 Å; nearest metal Zn at 3.11 Å", "moved_from_there_Å": 0.33, "s_electrons_gained_in_r²SCAN": 0.07, "in_the_perfect_film_in_r²SCAN": {"C_Q_MHz": 180, "η": 0.96}, "C_Q_MHz": {"r²SCAN": 122, "LAK": 127, "HSE06": 132}, "η": {"r²SCAN": 0.91, "LAK": 0.97, "HSE06": 0.95}}], "other_atoms_within_4_Å": {"columns": "the atom (and its neighbours), its distance from the defect in Å, C_Q in MHz in the perfect film in r²SCAN, the same here in r²SCAN, LAK and HSE06, and η here in r²SCAN", "rows": ["In 17 (4 O, was 5 O) 2.29 287 -335 -328 -350 0.76", "O 146 (In2Zn2) 2.62 -2.57 3.00 -2.67 -3.12 0.99", "O 135 (GaZn2) 2.73 4.63 4.55 4.36 4.64 0.79", "O 86 (In2Ga) 2.82 5.26 5.20 4.63 5.48 0.23", "O 164 (Ga2Zn) 2.91 5.13 -4.53 -4.32 -4.72 0.88", "O 78 (Ga2Zn) 2.98 5.29 5.48 5.11 5.66 0.46", "O 157 (InGaZn) 3.24 4.60 4.55 4.27 4.65 0.88", "O 132 (In2Zn) 3.28 5.34 5.61 5.15 5.81 0.41", "Ga 34 (4 O) 3.35 15.0 12.9 12.9 13.3 0.64", "Zn 62 (4 O) 3.76 -26.1 -26.8 -27.0 -28.4 0.61", "O 80 (In3Zn) 3.87 -1.05 -0.87 -0.82 -1.00 0.61", "Ga 27 (4 O) 3.88 -22.9 22.3 22.3 23.3 0.90", "O 95 (In2Zn) 3.91 4.31 4.10 3.85 4.22 0.63", "Ga 44 (4 O) 3.96 12.5 12.6 12.8 13.0 0.69"]}, "run_times": ["r²SCAN ground state, with core levels and field gradients, in VASP, 2 runs (167 to 168 atoms): 758 to 867 s each on 16 vCPUs (Intel Xeon).", "LAK ground state, with core levels and field gradients, in VASP (167 atoms): 849 s on 16 vCPUs (AMD EPYC).", "HSE06 ground state, with core levels and field gradients, in VASP (167 atoms): 4,355 s on 16 vCPUs (AMD EPYC)."]}